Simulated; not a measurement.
{"formula": "CrV3S6", "space_group": "P6_322", "property": "electric field gradients and quadrupole couplings", "method": {"name": "r²SCAN", "program": "dft", "known_error": "In our tests on 74 crystals, none a known magnet or with a U, 83 quadrupole couplings lay typically 10% from the measured ones, but small ones can be far off, and in four salts with nearly degenerate d orbitals Fe's Mössbauer splittings were mostly 1.6 to 3 times too large."}, "notes": ["The gradients are for atoms at rest. Vzz is the tensor's principal value of largest size. A coupling is the size of eQVzz/h, for the isotope's tabulated quadrupole moment Q (Stone, IAEA, INDC(NDS)-0833, 2021). A site's number counts its element's sites in the structure's order.", "The gradients are those of the magnetic state, whose order, uneven filling of the orbitals or slight distortion can give a site a gradient or an asymmetry that the structure's symmetry forbids. Where it makes a site's atoms differ, the largest is given. An NQR line leaves out the hyperfine field of that order, which would split it.", "The remaining notes are on the crystal's structure and ground state.", "r²SCAN can give a metal moments that are too large, or that the real one lacks, and can choose the wrong order."], "caution": "Some of these results are doubtful; see the notes after them.", "structure": {"cell": {"a": 5.613, "c": 11.938}, "sites": [["Cr", "2c", "1/3", "2/3", 0.25], ["V", "2a", 0, 0, 0], ["V", "4f", "1/3", "2/3", 0.5024], ["S", "12i", 0.004, 0.3372, 0.1228]], "relaxed_in": "r²SCAN", "starting_structure": "a guess, made by putting other elements into another crystal's structure, and relaxing or resizing it with learned potentials"}, "values": {"sites": {"Cr": {"Vzz_1e21_V_per_m2": -1.97, "asymmetry": 0.0, "isotope": "53Cr", "quadrupole_coupling_size_MHz": 7.16, "highest_NQR_line_MHz": 3.58}, "V1": {"Vzz_1e21_V_per_m2": -1.19, "asymmetry": 0.0, "Vzz_axis": "along c", "isotope": "51V", "quadrupole_coupling_size_MHz": 1.49, "highest_NQR_line_MHz": 0.32}, "V2": {"Vzz_1e21_V_per_m2": -3.59, "asymmetry": 0.0, "Vzz_axis": "along c", "isotope": "51V", "quadrupole_coupling_size_MHz": 4.52, "highest_NQR_line_MHz": 0.968}, "S": {"Vzz_1e21_V_per_m2": 2.94, "asymmetry": 0.5, "isotope": "33S", "quadrupole_coupling_size_MHz": 4.94, "highest_NQR_line_MHz": 2.57}}}, "ground_state": {"method": "r²SCAN", "program": "dft", "energy_above_hull_meV_per_atom": 58, "magnetic_order": "ferrimagnetic"}, "notes_on_the_results": {"notes": ["By Löwdin's projections, V1's d orbitals hold 3.90 electrons, and dxy + dx²−y² − (dxz + dyz)/2 − dz² is +0.09, with z along the axis of Vzz; V2's d orbitals hold 3.89 electrons, and dxy + dx²−y² − (dxz + dyz)/2 − dz² is −0.07, with z along the axis of Vzz. These counts move charge from anions to cations, so they compare only between sites with like neighbours, and to about 0.03 electron. A positive imbalance makes Vzz more positive, but uneven p orbitals, which aren't counted, often outweigh it.", "At Cr and S, a coarser mesh of k-points may change the gradient by up to a quarter, or by 0.04 × 10²¹ V/m² where it is small.", "The remaining notes are on the crystal's structure and ground state.", "The ground state's bands, in r²SCAN, touch or overlap only slightly, and that functional can close a real gap."]}, "run_times": {"this_property": ["r²SCAN single point with electric field gradients, 2 runs (20 atoms, spin-polarised): 69 s (405 k-points) and 2.3 min (864 k-points) on 16 vCPUs (Intel Xeon).", "r²SCAN single point (20 atoms, 405 k-points, spin-polarised): 1.8 min on 16 vCPUs (Intel Xeon).", "Together these used 83 vCPU-minutes."]}}